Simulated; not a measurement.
{"formula": "LaAu2Ga3", "space_group": "P6/mmm", "property": "relaxed structure and formation energy", "method": {"name": "r²SCAN", "program": "our DFT code", "known_error": "On alloys and other crystals with few anions or none in our tests, it missed measured formation enthalpies by 0.05 eV per atom and volumes by 1.5% on average. Its competing phases and elements may have used any of our builds. Put on one zero, their energies agreed within 0.13 meV per atom in nine of ten, but about one magnetic run in fifty ended in another state."}, "notes": ["A learned potential took the relaxation's first steps, and DFT finished it. No distortion of lower symmetry was looked for, except any that an order of spins or orbitals brings, so the crystal may be unstable against one.", "The values with spin–orbit coupling rest on a further run, with no atom moved. All the others leave it out. In our tests on six compounds, our DFT code and VASP differed by 0.01 eV per atom on average in the coupling's effect on the formation energy.", "The hull is built from a list of measured and predicted phases of these elements, in the same method. Most of those were relaxed by a learned potential and then loosely by DFT, which in a few left the potential's cell as it was.", "In our tests the cohesive energies of 22 transition metals missed by 0.4 eV per atom on average, and a compound carries its elements' errors in proportion.", "The states at the Fermi level are averaged over about 0.1 eV.", "The formation energy is relative to double hcp La, fcc Au and α-Ga.", "Our list of phases has no other structure of this formula, so none was compared."], "values": {"formation_energy_eV_per_atom": -0.566, "energy_above_hull_meV_per_atom": 104, "cohesive_energy_eV_per_atom": 3.78, "band_gap_eV": 0.0, "states_at_fermi_level_per_eV_per_atom": 0.3, "unenhanced_sommerfeld_coefficient_mJ_per_K2_per_mol_of_atoms": 0.71, "density_g_per_cm3": 10.36, "volume_Å3_per_atom": 19.82, "magnetic_order": "none", "formation_energy_with_spin_orbit_eV_per_atom": -0.577, "band_gap_with_spin_orbit_eV": 0.0, "states_at_fermi_level_with_spin_orbit_per_eV_per_atom": 0.3, "dimensions_of_bonding": 3, "is_polar": false, "nearest_neighbours_Å": {"Au–Ga": 2.72, "La–Au": 3.23}, "neighbours": {"La": "6 Au at 3.23 Å and 12 Ga at 3.55 Å", "Au": "6 Ga at 2.72 Å, 3 Au at 3.23 Å and 3 La at 3.23 Å", "Ga": "4 Au at 2.72 Å, 4 Ga at 2.80 Å and 4 La at 3.55 Å [icosahedron]"}, "lowest_mixture_of_other_formulas": [{"formula": "La2Au3Ga5", "space_group": "Ibam", "share_of_atoms": 0.667, "formation_energy_eV_per_atom": -0.757, "structure_is_from": "Alexandria"}, {"formula": "LaAu3Ga3", "space_group": "Pmmn", "share_of_atoms": 0.233, "formation_energy_eV_per_atom": -0.613, "structure_is_by_analogy": true}, {"formula": "AuGa2", "space_group": "Fm-3m", "share_of_atoms": 0.1, "formation_energy_eV_per_atom": -0.225, "structure_is_from": "the Materials Project"}], "energy_above_that_mixture_meV_per_atom": 104}, "structure": {"cell": {"a": 5.6, "c": 4.38}, "sites": [["La", "1a", 0, 0, 0], ["Au", "2c", "1/3", "2/3", 0], ["Ga", "3g", 0.5, 0, 0.5]], "relaxed_in": "r²SCAN", "before_relaxation": {"source": "a calculated one from the Alexandria database", "space_group": "P6/mmm", "cell": {"a": 5.652, "c": 4.479}, "sites": [["La", "1a", 0, 0, 0], ["Au", "2c", "1/3", "2/3", 0], ["Ga", "3g", 0.5, 0, 0.5]]}}, "notes_on_the_results": {"notes": ["No lower state came from starting with parallel or opposed spins."]}, "run_times": {"relaxation_and_ground_state": ["The learned potential PET-MAD, first guess at the structure, which DFT may not use (6 atoms): 17 s on 4 vCPUs (AMD EPYC).", "Our DFT code, r²SCAN single point, 8 runs: from 7 s (6 atoms, 384 k-points, light settings) to 22 s (12 atoms, 196 k-points, spin-polarised, light settings) on 4 vCPUs (Intel Xeon), summing to 1.8 min.", "Our DFT code, r²SCAN single point, 2 runs (12 atoms, 192 k-points, spin-polarised, light settings): 12 to 16 s each on 16 vCPUs (Intel Xeon).", "Our DFT code, r²SCAN relaxation (6 atoms, 441 k-points, 6 steps): 18 s on 4 vCPUs (Intel Xeon).", "Our DFT code, r²SCAN relaxation (6 atoms, 891 k-points, 4 steps): 7 s on 16 vCPUs (Intel Xeon).", "Our DFT code, r²SCAN single point with band energies (6 atoms, 441 k-points, bands at 166 k-points): 14 s on 4 vCPUs (Intel Xeon).", "Our DFT code, r²SCAN single point with density of states (6 atoms, 189 k-points, 1,512-point k-mesh for the density of states): 16 s on 4 vCPUs (Intel Xeon).", "Our DFT code, r²SCAN+SOC single point with density of states (6 atoms, 189 k-points, 1,512-point k-mesh for the density of states): 21 s on 16 vCPUs (Intel Xeon).", "Together these used 26 vCPU-minutes."]}}